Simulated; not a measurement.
{"material": "amorphous Ho₀.₇Ta₀.₃O₁.₈ on GaN", "family": "amorphous insulators on GaN and silicon carbide", "design": {"channel": "GaN", "host": "Ho", "guest": "Ta", "share": 0.3, "nitrogen": 0}, "what": "band alignment of amorphous Ho₀.₇Ta₀.₃O₁.₈ on GaN(0001)", "method": "The line-up is the mean of 10 stacks in r²SCAN, and the insulator's edges are the median of 6 vibrating cells in dielectric-dependent PBE0. All were quenched with the learned potential PET-MAD. The channel's edges are HSE06's, with spin–orbit coupling. The code is our DFT code, but for the channel's lattice and spin–orbit shift and the permittivity, which are VASP's. The interfaces are abrupt, with no interlayer. A stack has a gap if r²SCAN gives it over 0.3 eV at its one k-point. The others are averaged in, and the barriers are unsound if they are the majority. The optical permittivity is from r²SCAN in VASP.", "check_against_measurements": {"summary": "Barriers for holes were compared with 18 photoemission values from three groups, mostly of simple oxides on GaN. A change of insulator within one group's values was 0.63 eV off, against 1.03 eV for predicting no change, but among the metal oxides alone it was hardly better than predicting no change. Barriers for electrons failed the same check (1.6 eV off, no better than no change), and oxynitrides, the interface's own dipole and the other properties are unchecked.", "properties": {"barrier for holes": {"bar": "missed, with an error in a change of 0.63 eV, where 0.5 was allowed and predicting no change gives 1.03", "least_change_taken_as_resolved": "0.65 eV"}}, "failed": {"barrier for electrons": "an error in a change of 1.63 eV, against a bar of 0.50 and 1.60 for predicting no change"}}, "known_limit": "Against 12 measured cases on GaN and SiC, ten of this method's conduction edges were within about 0.8 eV, as often high as low. MgO's was about 3 eV too low, and that of an oxide of Al and Ti 1.5 eV too high. So a change in the barrier for electrons between insulators was no better than predicting none. Where our DFT code holds a lanthanide's 4f shell in the core, it uses pslibrary's PAW files with an added f projector. That projector was set by agreement with VASP, so a repeat in VASP isn't wholly independent.", "caveats": ["The learned potential treated Ho as Y. DFT has Ho with its 4f shell in the core, so the edges leave out any 4f levels.", "By our own rule, a cell is partly crystallised if its cations' strongest Bragg peak is over half a perfect crystal's. Glassy ones have 0.15 to 0.4 of it, and some lie between.", "The hybrid's gaps of these glasses can miss those of real films by about 2 eV either way. Silica's is 9.9 eV against a measured 8.9 (Afanas'ev and Stesmans, 2000), and MgO's barriers on GaN are 2.3 eV for holes and 0.1 for electrons, against a measured 1.2 and 2.8 (Supardan and colleagues, 2019)."], "percent_of_stacks_with_a_gap": 100.0, "channel_gap_ev": 3.154, "values": {"electron_barrier_ev": 1.797, "hole_barrier_ev": 1.097, "insulator_gap_ev": 6.047, "density_g_cm3": 8.44, "optical_permittivity": 3.94}, "standard_errors_of_sampling": {"electron_barrier_ev": 0.136, "hole_barrier_ev": 0.115, "insulator_gap_ev": 0.09, "density_g_cm3": 0.113, "optical_permittivity": 0.048}, "partly_crystallised_but_counted_with_the_rest": {"stacks": "1 of 10", "cells_of_the_glass": "0 of 6"}, "definitions": "The barrier for holes is the channel's valence edge less the insulator's, and that for electrons is the insulator's conduction edge less the channel's. By our own rule, the glass's valence edge passes over one filled level for every 20 anions, which in oxides usually puts it 0.2 to 0.7 eV under the highest, and with nitrogen can put it further. Its conduction edge passes over up to as many empty levels that are spread over fewer than ten atoms.", "run_times": ["r²SCAN and HSE06 on the channel's crystal in our DFT code (4 atoms): 11 s on 16 vCPUs (Intel Xeon).", "melt, quench and vibrations of the glass with PET-MAD, 6 runs (95 atoms): 1,827 to 1,907 s each on 4 vCPUs (AMD EPYC).", "r²SCAN relaxation of the glass in our DFT code, 6 runs (95 atoms): 103 to 598 s each on 16 vCPUs (AMD EPYC).", "levels of the glass in our DFT code, once with HSE06 and twice with dielectric-dependent PBE0, 6 runs (95 atoms): 207 to 459 s each on 16 vCPUs (AMD EPYC, Intel Xeon).", "melt and quench of the insulator on the channel with PET-MAD, 10 runs (278 atoms): 1,091 to 1,837 s each on 16 vCPUs (AMD EPYC, Intel Xeon).", "r²SCAN relaxation of the stack in our DFT code, 10 runs (368 atoms): 366 to 1,556 s each on 16 vCPUs (AMD EPYC, Intel Xeon)."]}